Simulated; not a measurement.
{"formula": "C6H3Cl2OTl", "space_group": "P2_1/c", "property": "point defect", "of": {"defect": "Tl vacancy"}, "method": {"name": "HSE06 supercell at one k-point, with the atoms held where r²SCAN+rVV10 left them after a search in PBEsol, and corrected for its size", "program": "VASP 6.6.1, with our DFT code for the band gap and the permittivities, and pydefect 0.10.1 for the correction", "known_error": "This sort of defect wasn't checked systematically, but donors' levels deeper than 0.1 eV were 0.3 eV from measured ones on average, and anion vacancies' 0.5 eV; it binds localised holes less deeply than our study in r²SCAN, by up to 2 eV in the widest gaps."}, "notes": ["Charges from +3 to −1 were calculated, in a supercell of 156 atoms whose images lie 10.6 Å apart. There, at one mean-value k-point, away from Γ, VASP relaxed 14 defect structures with PBEsol, and then, with r²SCAN+rVV10, the best at each charge that the defect held. A relaxation stops, often at its first step in the second functional, once it is predicted to gain under 4 meV more in the first or 8 meV in the second, and that gain is counted. One that runs out of steps may have up to 50 meV left. The size correction (after Kumagai and Oba) uses a static permittivity taken as 4.3 to 5.6 by axis. In our DFT code's perturbation theory with r²SCAN a polar vibration is too near zero in frequency to fix the permittivity, and that vibration is taken as real and very soft.", "In such a compound of Tl, HSE06's gap may be too wide as well as too narrow, and the levels' depths err with it.", "The remaining notes are on the crystal's structure and ground state.", "The gap in r²SCAN+rVV10 is typically 20 to 30% too narrow, by our tests.", "With spin–orbit coupling a gap in r²SCAN+rVV10 is usually too narrow, so it needn't be nearer the real one than the gap without."], "structure": {"cell": {"a": 3.808, "b": 19.86, "c": 9.657, "beta": 94.3}, "sites": [["Tl", "4e", 0.24, 0.0747, 0.0988], ["H", "4e", 0.1439, 0.6797, 0.5725], ["H", "4e", 0.2098, 0.1124, 0.4858], ["H", "4e", 0.4064, 0.2311, 0.5197], ["C", "4e", 0.2848, 0.6643, 0.6691], ["C", "4e", 0.3582, 0.7107, 0.7741], ["C", "4e", 0.3549, 0.1275, 0.5816], ["C", "4e", 0.3863, 0.5963, 0.6866], ["C", "4e", 0.4293, 0.0803, 0.6851], ["C", "4e", 0.4622, 0.194, 0.6004], ["O", "4e", 0.3197, 0.5519, 0.5871], ["Cl", "4e", 0.2097, 0.7068, 0.2471], ["Cl", "4e", 0.282, 0.5021, 0.1583]], "relaxed_in": "r²SCAN+rVV10", "starting_structure": "a measured one from the Crystallography Open Database"}, "values": {"host_band_gap_eV": 3.78, "stable_charges": [0, -1], "further_charges_may_be_stable": true, "transition_levels": [{"charges": "0/-1", "above_valence_band_eV": 0.7, "below_conduction_band_eV": 3.08}]}, "ground_state": {"method": "r²SCAN+rVV10", "program": "our DFT code", "energy_above_hull_meV_per_atom": 339, "magnetic_order": "none"}, "notes_on_the_results": {"notes": ["VASP then ran HSE06 on two of the defect's structures and on the perfect cell, with the atoms held. Those are the states that were stable in r²SCAN or might become so, and the hybrid hasn't tested any other charge. The valence-band top is the perfect cell's highest level, moved by r²SCAN's step from its k-point to the true top, and the gap of 3.8 eV is HSE06's by our DFT code. These values leave out spin–orbit coupling, which narrows the ground state's gap by 0.20 eV.", "As the Fermi level rises through the gap, the defect's charge goes from 0 to −1. (0/−1) lies 0.70 eV above the valence-band top and 3.08 eV below the conduction-band bottom. No positive state was found to be stable in the gap (but no starting structure put a second hole into the first one's distortion).", "Counting from the valence-band top, the study from r²SCAN+rVV10's energies, in the same gap, has (0/−1) at 1.19 eV. That study's energy at a charge of 0 isn't plain r²SCAN's, whose self-interaction tends to spread a carrier. The trapped hole's energy is taken from its orbital, as calculated in the same structure without that carrier.", "At a charge of 0, with one unpaired electron and 54% of the atoms' spin on one O and two C, its 3 nearest O (at first 2.53 to 2.72 Å away) move about 0.15 Å outwards, and its nearest H (at first 2.98 Å away) moves by under 0.05 Å on average. At a charge of −1, its 3 nearest O (at first 2.53 to 2.72 Å away) move about 0.2 Å outwards, and its nearest H (at first 2.98 Å away) moves by under 0.05 Å on average.", "With self-interaction taken out, the study in r²SCAN traps a hole 1.19 eV from the valence-band top, at a charge of 0. Methods can differ by half an eV or more on such a carrier, even on one structure."]}, "run_times": {"this_property": ["Our DFT code, r²SCAN single point, 2 runs (52 atoms): 10 s (16 k-points) and 22 s (54 k-points) on 16 vCPUs (AMD EPYC).", "Our DFT code, r²SCAN single point with band energies, 4 runs (52 atoms): from 15 s (28 k-points, bands at 4 k-points) to 24 s (16 k-points, bands at 48 k-points) on 16 vCPUs (AMD EPYC), summing to 81 s.", "Our DFT code, HSE06 single point with band energies (52 atoms, 10 k-points, bands at 5 k-points): 3.8 min on 32 vCPUs (AMD EPYC).", "Our DFT code, r²SCAN DFPT Γ-point phonons, permittivity and Born charges with their ground state (52 atoms, 16 k-points, further k-points of its own for the field's response): 4.2 min on 16 vCPUs (AMD EPYC).", "pydefect, finite-size charge corrections, 35 runs: 2 to 19 s each on 4 vCPUs, summing to 3.8 min.", "Its runs, timed or not, include those on the perfect crystal, and the semilocal search for the defect's structures."]}}